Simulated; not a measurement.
{"material": "amorphous Hf₀.₆Si₀.₄O₁.₂₂N₀.₅₂ on monolayer WSe₂", "family": "amorphous insulators on monolayer channels", "design": {"channel": "WSe2", "host": "Hf", "guest": "Si", "share": 0.4, "nitrogen": 0.3}, "what": "one periodic stack of amorphous Hf₀.₆Si₀.₄O₁.₂₂N₀.₅₂ and monolayer WSe₂, with two interfaces", "formula": "Hf29W12H8N26O61Se24Si19", "method": "A stack is periodic, with one perfect trigonal prismatic sheet of 12 formula units between the two faces of a film of the insulator. The film was melted and quenched alone by the learned potential PET-MAD, with every mass set to 25 u, and four hydrogens on each face, which extra anions balance (two H₂O in an oxide). Restraints kept it within 21 Å, the anions apart, and each hydrogen on an anion near its face. That potential, with D3's dispersion, laid the sheet on the film and set the stack's height. Then r²SCAN+rVV10 relaxed its atoms for up to about eight steps at Γ, and r²SCAN at one other k-point lined up the sheet and the film's middle by the potentials at their atoms. The insulator's edges are medians over 6 cells of the glass alone, which PET-MAD quenched and r²SCAN relaxed. They are from PBE0 with 1/ε∞ of exact exchange, in one snapshot of PET-MAD's zero-point and 300 K vibrations. The sheet is cut from the 2H crystal, as r²SCAN+rVV10 relaxes that. Its edges are the free sheet's in HSE06, each moved as spin–orbit coupling moves r²SCAN's. The code is our DFT code, but for the crystal, the spin–orbit shifts and the glass's ε∞, which are VASP's.", "check_against_measurements": {"summary": "This method failed its check, against 20 barriers for holes by photoemission on MoS₂ and WS₂ of one or more layers. A change of insulator was 1.31 eV off (root mean square), where 0.5 was allowed and predicting no change gives 1.28. The values were 1.0 eV off, and the worst, one each of TiO₂ and ZnO, 2.5 eV. Three changes of channel on silica were 0.95 eV off, against 0.57. Six conduction edges by internal photoemission were from 0.4 eV too low to 1.4 eV too high. These figures are from before hydrogen was tethered to the anions in the melt. The channel's gap, which the barrier for electrons subtracts, is unchecked, as are the density, the permittivity and the bonds.", "properties": {}}, "caveats": ["The barriers rest on the dipoles of the film's faces, which the potential and the assumed amount of hydrogen set, and the standard errors leave that out. The potential feels no long-range field, and nothing keeps a film unpolarised. So a stack's barriers are for the film's middle, between faces whose own can differ by 2 eV. An insulator that is grown on a sheet may meet it quite differently, and its screening of the sheet's gap isn't included.", "A stack has a gap if r²SCAN gives it over 0.3 eV at its one k-point. The others are averaged in, and the mean is unsound if they are the majority.", "By our own rule, a cell is partly crystallised if its cations' strongest Bragg peak is over half a perfect crystal's. Glassy ones have 0.15 to 0.4 of it, and some lie between.", "The hybrid's gaps of these glasses can miss those of real films by about 2 eV either way. Silica's is 9.9 eV against a measured 8.9 (Afanas'ev and Stesmans, 2000).", "The quick quench leaves defects in some films, such as molecules of water, or silicon with under four anions."], "this_stack": {"electron_barrier_ev": 1.454, "hole_barrier_ev": 1.926, "r2scan_gap_at_one_k_point_ev": 2.306}, "mean_of_all_stacks": {"electron_barrier_ev": 1.407, "hole_barrier_ev": 1.985, "percent_with_a_gap": 100.0}, "partly_crystallised": false, "strongest_bragg_peak_of_the_cations": 0.187, "closest_pair_across_without_hydrogen": {"atoms": "Se–O", "angstrom": 3.08}, "hydrogens_on_no_anion": 0, "quench_ps": 13.8, "structure_from_learned_potential": {"lattice_angstrom": [[11.424, 0.0, 0.0], [-5.712, 9.894, 0.0], [0.0, 0.0, 26.172]], "sites_fractional": [["W", 0.1597, 0.6338, 0.0669], ["Se", 0.8246, 0.3008, 0.0014], ["Se", 0.8237, 0.299, 0.1289], ["W", 0.3245, 0.9672, 0.0655], ["Se", 0.9921, 0.6332, 0.0053], ["Se", 0.9899, 0.6329, 0.1298], ["W", 0.1578, 0.1339, 0.0648], ["Se", 0.8256, 0.8001, 0.0023], ["Se", 0.8236, 0.8014, 0.1287], ["W", 0.3238, 0.4676, 0.0652], ["Se", 0.9912, 0.1341, 0.0011], ["Se", 0.9913, 0.1346, 0.1281], ["W", 0.4907, 0.8007, 0.0655], ["Se", 0.1579, 0.4686, 0.0018], ["Se", 0.1577, 0.4657, 0.1298], ["W", 0.4903, 0.2994, 0.0643], ["Se", 0.1567, 0.9651, 0.0022], ["Se", 0.1588, 0.969, 0.1293], ["W", 0.6571, 0.6331, 0.0653], ["Se", 0.324, 0.3013, 0.0013], ["Se", 0.3247, 0.3007, 0.1283], ["W", 0.8245, 0.9679, 0.065], ["Se", 0.4913, 0.6343, 0.0017], ["Se", 0.4909, 0.6338, 0.1288], ["W", 0.6571, 0.1338, 0.0648], ["Se", 0.3234, 0.7995, 0.0023], ["Se", 0.3261, 0.8022, 0.1299], ["W", 0.8227, 0.4649, 0.0658], ["Se", 0.4897, 0.1322, 0.0008], ["Se", 0.4914, 0.1346, 0.1286], ["W", 0.9917, 0.8015, 0.0667], ["Se", 0.6584, 0.4673, 0.0014], ["Se", 0.6556, 0.4647, 0.128], ["W", 0.9914, 0.3013, 0.065], ["Se", 0.6574, 0.9667, 0.0015], ["Se", 0.6581, 0.968, 0.1286], ["O", 0.6134, 0.0219, 0.4943], ["N", 0.2031, 0.5614, 0.3162], ["Hf", 0.9285, 0.0808, 0.7236], ["Hf", 0.5669, 0.161, 0.7394], ["O", 0.1053, 0.4186, 0.4351], ["O", 0.6854, 0.1473, 0.7938], ["O", 0.9488, 0.4194, 0.5036], ["N", 0.6786, 0.3682, 0.4022], ["O", 0.4633, 0.9488, 0.5789], ["Hf", 0.1966, 0.4044, 0.3715], ["N", 0.5382, 0.9648, 0.7305], ["O", 0.7143, 0.9055, 0.5746], ["N", 0.4455, 0.032, 0.4258], ["O", 0.7646, 0.9626, 0.7729], ["Si", 0.2083, 0.1177, 0.3564], ["N", 0.2145, 0.0988, 0.8822], ["O", 0.0075, 0.2207, 0.4969], ["Hf", 0.3968, 0.6319, 0.7029], ["N", 0.4191, 0.1587, 0.788], ["O", 0.5229, 0.5736, 0.6572], ["O", 0.6613, 0.5917, 0.2283], ["N", 0.8695, 0.9112, 0.8628], ["O", 0.7039, 0.6419, 0.874], ["O", 0.7461, 0.8039, 0.4853], ["O", 0.0107, 0.9827, 0.6966], ["Hf", 0.6821, 0.6163, 0.3018], ["O", 0.7782, 0.712, 0.7875], ["O", 0.9987, 0.5708, 0.4135], ["O", 0.8836, 0.7621, 0.6386], ["Si", 0.8186, 0.7273, 0.5141], ["N", 0.1698, 0.7147, 0.6059], ["Hf", 0.8285, 0.1841, 0.3552], ["Hf", 0.046, 0.0933, 0.8511], ["O", 0.6908, 0.6732, 0.5605], ["O", 0.7956, 0.0088, 0.329], ["N", 0.5691, 0.3878, 0.3169], ["N", 0.0378, 0.3807, 0.6042], ["O", 0.306, 0.8017, 0.5035], ["Si", 0.9017, 0.9717, 0.3034], ["O", 0.5492, 0.7945, 0.4052], ["O", 0.2495, 0.4637, 0.6705], ["Si", 0.5989, 0.071, 0.5507], ["O", 0.5549, 0.8786, 0.8256], ["Si", 0.337, 0.0916, 0.4549], ["O", 0.2178, 0.0353, 0.4101], ["Hf", 0.332, 0.741, 0.8362], ["Hf", 0.0946, 0.3874, 0.8133], ["Hf", 0.2852, 0.0038, 0.8367], ["O", 0.7608, 0.9964, 0.6683], ["N", 0.2753, 0.282, 0.3666], ["N", 0.8567, 0.8034, 0.3065], ["Hf", 0.4835, 0.3813, 0.3942], ["O", 0.9613, 0.0977, 0.6], ["Si", 0.7098, 0.3786, 0.3369], ["O", 0.3802, 0.3126, 0.7194], ["Hf", 0.0475, 0.6099, 0.3425], ["Si", 0.4336, 0.311, 0.7772], ["Hf", 0.3163, 0.9394, 0.3606], ["Si", 0.6628, 0.5802, 0.7561], ["O", 0.7937, 0.5877, 0.4915], ["O", 0.0548, 0.6737, 0.5151], ["O", 0.0161, 0.2982, 0.3392], ["Si", 0.6384, 0.9918, 0.7813], ["Si", 0.0816, 0.4076, 0.6662], ["N", 0.2843, 0.7444, 0.4016], ["Si", 0.5504, 0.658, 0.3854], ["Hf", 0.3945, 0.372, 0.6472], ["O", 0.9348, 0.0409, 0.2467], ["N", 0.0436, 0.5301, 0.6862], ["O", 0.0067, 0.6903, 0.891], ["Hf", 0.6199, 0.2148, 0.4552], ["Si", 0.1041, 0.8013, 0.7652], ["O", 0.2661, 0.2961, 0.59], ["O", 0.5217, 0.1224, 0.6617], ["O", 0.4155, 0.8936, 0.3113], ["Hf", 0.1522, 0.6166, 0.467], ["O", 0.973, 0.6549, 0.7842], ["Hf", 0.6734, 0.2939, 0.6225], ["O", 0.7474, 0.57, 0.7078], ["O", 0.156, 0.5721, 0.8609], ["O", 0.4637, 0.7597, 0.6347], ["O", 0.0505, 0.1836, 0.7831], ["O", 0.2936, 0.7292, 0.6995], ["Hf", 0.1444, 0.8638, 0.5508], ["O", 0.3084, 0.0853, 0.3217], ["Hf", 0.814, 0.5764, 0.4173], ["O", 0.9989, 0.2671, 0.697], ["Hf", 0.5577, 0.9626, 0.6541], ["Si", 0.4112, 0.5398, 0.806], ["N", 0.5379, 0.6708, 0.3199], ["Si", 0.1561, 0.7006, 0.6717], ["N", 0.4497, 0.2559, 0.4548], ["Hf", 0.9218, 0.7637, 0.845], ["O", 0.3411, 0.8885, 0.877], ["N", 0.8143, 0.2235, 0.4302], ["Si", 0.9829, 0.8451, 0.3502], ["O", 0.3746, 0.3826, 0.8165], ["N", 0.8477, 0.5379, 0.3274], ["Si", 0.8047, 0.0403, 0.6082], ["Hf", 0.395, 0.7266, 0.3371], ["O", 0.6102, 0.217, 0.5374], ["O", 0.3955, 0.5339, 0.402], ["Hf", 0.7064, 0.5865, 0.6315], ["O", 0.1075, 0.8079, 0.3349], ["Si", 0.0285, 0.8749, 0.6613], ["N", 0.6466, 0.5899, 0.3955], ["O", 0.6012, 0.4248, 0.7787], ["N", 0.0434, 0.0166, 0.342], ["O", 0.0653, 0.2701, 0.8732], ["N", 0.0979, 0.7992, 0.7], ["Hf", 0.3442, 0.7277, 0.5704], ["Hf", 0.0926, 0.2647, 0.5653], ["Hf", 0.0046, 0.5251, 0.5718], ["O", 0.9397, 0.3939, 0.7868], ["O", 0.2647, 0.0189, 0.5074], ["O", 0.214, 0.5568, 0.5323], ["Hf", 0.8907, 0.4853, 0.7358], ["N", 0.5396, 0.6248, 0.7613], ["O", 0.2461, 0.8147, 0.7868], ["O", 0.8287, 0.4908, 0.6052], ["O", 0.9365, 0.7771, 0.4052], ["Si", 0.956, 0.3085, 0.4656], ["Hf", 0.6774, 0.7877, 0.8319], ["O", 0.459, 0.6431, 0.8556], ["O", 0.726, 0.253, 0.3173], ["N", 0.2799, 0.5469, 0.7796], ["O", 0.136, 0.9477, 0.6154], ["Hf", 0.4586, 0.8641, 0.4536], ["N", 0.0907, 0.9153, 0.8042], ["N", 0.5624, 0.3804, 0.6214], ["O", 0.5003, 0.7456, 0.5187], ["O", 0.7334, 0.3212, 0.7009], ["N", 0.7158, 0.1226, 0.5988], ["Si", 0.6508, 0.7849, 0.5344], ["O", 0.9642, 0.8364, 0.5328], ["H", 0.9989, 0.0294, 0.2267], ["H", 0.5087, 0.3245, 0.289], ["H", 0.7149, 0.6617, 0.2041], ["H", 0.1883, 0.5148, 0.2815], ["H", 0.0146, 0.6943, 0.9278], ["H", 0.2678, 0.1682, 0.9097], ["H", 0.0893, 0.5934, 0.8756], ["H", 0.6757, 0.6213, 0.9091]]}, "structure_after_r2scan": {"lattice_angstrom": [[11.424, 0.0, 0.0], [-5.712, 9.894, 0.0], [0.0, 0.0, 26.172]], "sites_fractional": [["W", 0.1891, 0.5816, 0.0593], ["Se", 0.8549, 0.2493, 0.9949], ["Se", 0.8547, 0.2479, 0.1229], ["W", 0.3553, 0.9156, 0.0587], ["Se", 0.0219, 0.5798, 0.9962], ["Se", 0.022, 0.582, 0.1231], ["W", 0.1882, 0.0821, 0.0585], ["Se", 0.8546, 0.7487, 0.9957], ["Se", 0.8556, 0.7501, 0.1222], ["W", 0.3543, 0.4157, 0.0589], ["Se", 0.0215, 0.0829, 0.9946], ["Se", 0.0219, 0.0825, 0.122], ["W", 0.522, 0.7495, 0.0584], ["Se", 0.1884, 0.416, 0.9947], ["Se", 0.1881, 0.4149, 0.123], ["W", 0.5226, 0.2492, 0.0592], ["Se", 0.1895, 0.9162, 0.9951], ["Se", 0.189, 0.9161, 0.1226], ["W", 0.6876, 0.5814, 0.0592], ["Se", 0.3564, 0.2499, 0.9956], ["Se", 0.3548, 0.2487, 0.1226], ["W", 0.8542, 0.9163, 0.0585], ["Se", 0.5214, 0.5818, 0.995], ["Se", 0.5203, 0.5825, 0.1223], ["W", 0.6884, 0.0819, 0.0587], ["Se", 0.3543, 0.7483, 0.9948], ["Se", 0.3561, 0.7495, 0.1227], ["W", 0.8542, 0.4147, 0.0595], ["Se", 0.5219, 0.0825, 0.9948], ["Se", 0.522, 0.0819, 0.1227], ["W", 0.0226, 0.7488, 0.0591], ["Se", 0.6888, 0.4156, 0.9952], ["Se", 0.688, 0.4155, 0.1233], ["W", 0.0218, 0.2497, 0.0586], ["Se", 0.6881, 0.9157, 0.9942], ["Se", 0.6881, 0.9153, 0.1226], ["O", 0.6025, 0.0361, 0.495], ["N", 0.1913, 0.571, 0.318], ["Hf", 0.9207, 0.094, 0.7253], ["Hf", 0.5588, 0.173, 0.7403], ["O", 0.0961, 0.4314, 0.4357], ["O", 0.6744, 0.1576, 0.7956], ["O", 0.9432, 0.4319, 0.5055], ["N", 0.669, 0.3819, 0.4039], ["O", 0.456, 0.9597, 0.5802], ["Hf", 0.1873, 0.4149, 0.3726], ["N", 0.5331, 0.977, 0.7307], ["O", 0.7114, 0.9234, 0.5765], ["N", 0.4353, 0.0431, 0.4263], ["O", 0.7571, 0.9745, 0.7741], ["Si", 0.1996, 0.1299, 0.357], ["N", 0.2085, 0.115, 0.8822], ["O", 0.0003, 0.2332, 0.4968], ["Hf", 0.3866, 0.6417, 0.7054], ["N", 0.4113, 0.1699, 0.7897], ["O", 0.5135, 0.5845, 0.6595], ["O", 0.6609, 0.6014, 0.2278], ["N", 0.8596, 0.9211, 0.865], ["O", 0.6928, 0.6507, 0.8749], ["O", 0.7446, 0.822, 0.488], ["O", 0.0063, 0.9996, 0.6981], ["Hf", 0.6735, 0.6283, 0.3009], ["O", 0.7706, 0.7253, 0.7894], ["O", 0.9916, 0.5875, 0.417], ["O", 0.8762, 0.7769, 0.6414], ["Si", 0.8144, 0.7431, 0.517], ["N", 0.1617, 0.7254, 0.6081], ["Hf", 0.8187, 0.1933, 0.3562], ["Hf", 0.0358, 0.1045, 0.8535], ["O", 0.6854, 0.6892, 0.5631], ["O", 0.7845, 0.0161, 0.3322], ["N", 0.5622, 0.4007, 0.3184], ["N", 0.0249, 0.3968, 0.6068], ["O", 0.2987, 0.8081, 0.5055], ["Si", 0.8903, 0.9816, 0.3045], ["O", 0.5411, 0.8078, 0.4065], ["O", 0.2378, 0.4768, 0.6727], ["Si", 0.5895, 0.0843, 0.5518], ["O", 0.5455, 0.8891, 0.8262], ["Si", 0.3269, 0.1019, 0.4553], ["O", 0.2073, 0.0468, 0.4109], ["Hf", 0.3239, 0.7534, 0.8394], ["Hf", 0.0851, 0.3976, 0.8161], ["Hf", 0.2765, 0.0155, 0.8382], ["O", 0.7594, 0.0151, 0.6688], ["N", 0.2689, 0.2951, 0.3676], ["N", 0.8476, 0.8137, 0.3078], ["Hf", 0.4753, 0.3944, 0.3953], ["O", 0.9608, 0.126, 0.599], ["Si", 0.7027, 0.392, 0.3389], ["O", 0.3732, 0.3279, 0.7222], ["Hf", 0.0405, 0.6225, 0.3458], ["Si", 0.4265, 0.3232, 0.7797], ["Hf", 0.3072, 0.951, 0.3605], ["Si", 0.6545, 0.5928, 0.7586], ["O", 0.789, 0.6035, 0.4941], ["O", 0.0486, 0.6863, 0.5173], ["O", 0.0068, 0.3041, 0.3415], ["Si", 0.6303, 0.0031, 0.7822], ["Si", 0.0701, 0.4208, 0.6686], ["N", 0.2747, 0.7554, 0.4023], ["Si", 0.5435, 0.6721, 0.3862], ["Hf", 0.3857, 0.3841, 0.6491], ["O", 0.9162, 0.0504, 0.2479], ["N", 0.0335, 0.5435, 0.6895], ["O", 0.008, 0.7181, 0.897], ["Hf", 0.6082, 0.2282, 0.4569], ["Si", 0.0932, 0.8121, 0.7683], ["O", 0.2607, 0.3206, 0.5905], ["O", 0.5151, 0.1335, 0.6626], ["O", 0.4054, 0.9021, 0.3123], ["Hf", 0.1431, 0.6256, 0.4694], ["O", 0.9629, 0.6649, 0.7872], ["Hf", 0.6646, 0.3061, 0.6246], ["O", 0.7388, 0.5828, 0.7102], ["O", 0.1483, 0.5824, 0.8643], ["O", 0.4552, 0.7699, 0.6365], ["O", 0.0417, 0.1965, 0.7853], ["O", 0.2856, 0.7409, 0.7018], ["Hf", 0.1403, 0.8761, 0.5532], ["O", 0.2999, 0.0973, 0.3224], ["Hf", 0.8052, 0.5912, 0.4196], ["O", 0.9881, 0.2803, 0.6995], ["Hf", 0.5532, 0.9741, 0.6545], ["Si", 0.4015, 0.5506, 0.8086], ["N", 0.5326, 0.6843, 0.3207], ["Si", 0.1479, 0.7131, 0.6745], ["N", 0.4397, 0.2667, 0.4557], ["Hf", 0.9109, 0.7747, 0.8488], ["O", 0.3348, 0.9017, 0.8791], ["N", 0.8052, 0.2378, 0.4306], ["Si", 0.9746, 0.8573, 0.3509], ["O", 0.3688, 0.3949, 0.8197], ["N", 0.8415, 0.5521, 0.3307], ["Si", 0.8038, 0.0621, 0.6085], ["Hf", 0.3846, 0.7347, 0.3378], ["O", 0.5977, 0.2298, 0.5396], ["O", 0.3842, 0.5503, 0.4007], ["Hf", 0.6986, 0.6002, 0.6342], ["O", 0.0986, 0.8197, 0.3364], ["Si", 0.0223, 0.8889, 0.6637], ["N", 0.6359, 0.6021, 0.3992], ["O", 0.5946, 0.4374, 0.7813], ["N", 0.0352, 0.0285, 0.3416], ["O", 0.0542, 0.2797, 0.876], ["N", 0.0899, 0.8124, 0.7028], ["Hf", 0.3369, 0.7349, 0.5723], ["Hf", 0.0917, 0.2963, 0.5639], ["Hf", 0.9925, 0.5398, 0.5745], ["O", 0.9304, 0.4044, 0.7895], ["O", 0.2581, 0.0276, 0.5078], ["O", 0.2076, 0.5612, 0.5345], ["Hf", 0.8817, 0.4971, 0.7393], ["N", 0.5307, 0.6361, 0.7641], ["O", 0.2352, 0.8241, 0.7898], ["O", 0.8177, 0.506, 0.6079], ["O", 0.9273, 0.7901, 0.4062], ["Si", 0.9463, 0.3201, 0.4663], ["Hf", 0.667, 0.7981, 0.8341], ["O", 0.4492, 0.6542, 0.8582], ["O", 0.7202, 0.2675, 0.3189], ["N", 0.2697, 0.556, 0.7818], ["O", 0.1313, 0.9596, 0.6179], ["Hf", 0.4486, 0.8755, 0.4545], ["N", 0.0799, 0.9266, 0.807], ["N", 0.5538, 0.3932, 0.6241], ["O", 0.4962, 0.7596, 0.5212], ["O", 0.7253, 0.3334, 0.7031], ["N", 0.7091, 0.138, 0.599], ["Si", 0.6477, 0.8022, 0.5366], ["O", 0.9602, 0.8497, 0.5363], ["H", 0.9757, 0.0386, 0.2252], ["H", 0.5025, 0.3398, 0.29], ["H", 0.7255, 0.6544, 0.2018], ["H", 0.1714, 0.5249, 0.283], ["H", 0.0591, 0.7689, 0.9264], ["H", 0.2701, 0.1981, 0.9033], ["H", 0.082, 0.6006, 0.8808], ["H", 0.6563, 0.6234, 0.9088]]}, "definitions": "The barrier for holes is the channel's valence edge less the insulator's, and that for electrons is the insulator's conduction edge less the channel's. By our own rule, the glass's valence edge passes over one filled level for every 20 anions, which in oxides usually puts it 0.2 to 0.7 eV under the highest, and with nitrogen can put it further. Its conduction edge passes over up to as many empty levels that are spread over fewer than ten atoms.", "run_times": ["r²SCAN and HSE06 on the channel in our DFT code, 2 runs (3 to 12 atoms): 24 to 45 s each on 16 vCPUs (AMD EPYC, Intel Xeon).", "melt, quench and vibrations of the glass with PET-MAD, 6 runs (110 atoms): 1,594 to 2,235 s each on 4 vCPUs (AMD EPYC).", "r²SCAN relaxation of the glass in our DFT code, 6 runs (110 atoms): 132 to 493 s each on 16 vCPUs (AMD EPYC, Intel Xeon).", "levels of the glass in our DFT code, once with HSE06 and twice with dielectric-dependent PBE0, 6 runs (110 atoms): 408 to 631 s each on 16 vCPUs (AMD EPYC, Intel Xeon).", "melt and quench of the film with PET-MAD, 16 runs (143 atoms): 850 to 3,036 s each on 4 vCPUs (AMD EPYC, Intel Xeon).", "relaxation of the sheet on the film with PET-MAD and D3, 16 runs (179 atoms): 401 to 699 s each on 4 vCPUs (AMD EPYC).", "r²SCAN+rVV10 relaxation of the stack in our DFT code, 16 runs (179 atoms): 106 to 358 s each on 16 vCPUs (AMD EPYC, Intel Xeon)."]}